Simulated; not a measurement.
{"formula": "Cs3YSb2Te6", "space_group": "C2/m", "property": "relaxed structure and formation energy", "method": {"name": "r²SCAN+rVV10", "program": "dft"}, "notes": ["A learned potential took the relaxation's first steps, and DFT finished it. No distortion of lower symmetry was looked for, except any that an order of spins or orbitals brings, so the crystal may be unstable against one.", "The values with spin–orbit coupling rest on a further run, with no atom moved. All the others leave it out.", "The hull is built from a list of measured and predicted phases of these elements, in the same method. Most of those were relaxed by a learned potential and then loosely by DFT, which in a few left the potential's cell as it was.", "In our tests the cohesive energies of 22 transition metals missed by 0.4 eV per atom on average, and a compound carries its elements' errors in proportion.", "A label such as Cs1 counts that element's sites, in the structure's order.", "The formation energy is relative to bcc Cs, hcp Y (ferromagnetic in r²SCAN+rVV10, unlike the real metal; the moments lower that metal by about 40 meV per Y atom), rhombohedral Sb and trigonal Te.", "Our list of phases has no other structure of this formula, so none was compared.", "The gap in r²SCAN+rVV10 is typically 20 to 30% too narrow, by our tests.", "With spin–orbit coupling a gap in r²SCAN+rVV10 is usually too narrow, so it needn't be nearer the real one than the gap without."], "structure": {"cell": {"a": 7.817, "b": 13.54, "c": 9.217, "beta": 106.42}, "sites": [["Cs", "2a", 0, 0, 0], ["Cs", "4g", 0, 0.3338, 0], ["Y", "2d", 0, 0.5, 0.5], ["Sb", "4h", 0, 0.1667, 0.5], ["Te", "4i", 0.2287, 0, 0.6894], ["Te", "8j", 0.2305, 0.3328, 0.6898]], "relaxed_in": "r²SCAN+rVV10", "before_relaxation": {"source": "a calculated one from the Alexandria database", "space_group": "C2/m", "cell": {"a": 7.944, "b": 13.76, "c": 9.271, "beta": 106.59}, "sites": [["Cs", "2a", 0, 0, 0], ["Cs", "4g", 0, 0.3331, 0], ["Y", "2d", 0, 0.5, 0.5], ["Sb", "4h", 0, 0.1666, 0.5], ["Te", "4i", 0.2289, 0, 0.6874], ["Te", "8j", 0.2293, 0.3332, 0.6875]]}}, "values": {"formation_energy_eV_per_atom": -0.97, "energy_above_hull_meV_per_atom": 17, "cohesive_energy_eV_per_atom": 3.24, "band_gap_eV": 1.58, "gap_is_direct": false, "least_direct_gap_eV": 1.68, "density_g_per_cm3": 5.31, "volume_Å3_per_atom": 38.99, "magnetic_order": "none", "formation_energy_with_spin_orbit_eV_per_atom": -0.961, "band_gap_with_spin_orbit_eV": 1.45, "least_direct_gap_with_spin_orbit_eV": 1.57, "dimensions_of_bonding": 3, "is_polar": false, "nearest_neighbours_Å": {"Sb–Te": 3.09, "Y–Te": 3.1, "Cs–Te": 3.78}, "neighbours": {"Cs1": "6 Te (2 at 3.78 and 4 at 3.79 Å)", "Cs2": "6 Te (2 at 3.78 and 4 at 3.79 Å)", "Y": "6 Te (2 at 3.10 and 4 at 3.11 Å) [YTe₆ octahedron, angles 86 to 94°]", "Sb": "6 Te (2 at 3.09 and 4 at 3.10 Å) [SbTe₆ octahedron, angles 86 to 93°]", "Te1": "2 Sb at 3.09 Å, 1 Y at 3.10 Å and 3 Cs (1 at 3.78 and 2 at 3.79 Å)", "Te2": "2 Sb at 3.10 Å, 1 Y at 3.11 Å and 3 Cs (1 at 3.78 and 2 at 3.79 Å)"}, "lowest_mixture_of_other_formulas": [{"formula": "CsSbTe2", "space_group": "P2_1/c", "share_of_atoms": 0.667, "formation_energy_eV_per_atom": -0.643, "structure_is_by_analogy": true}, {"formula": "CsYTe2", "space_group": "P6_3/mmc", "share_of_atoms": 0.333, "formation_energy_eV_per_atom": -1.673, "structure_is_by_analogy": true}], "energy_above_that_mixture_meV_per_atom": 17}, "notes_on_the_results": {"notes": ["Through its 6 Te, Y shares edges with 6 Sb. Through its 6 Te, Sb shares edges with 3 Y and 3 Sb. That count leaves out Cs.", "No moments survive from a start with parallel spins.", "The band gap is indirect, from the zone-boundary point k = (0, 1, 0.5) to the zone-boundary point k = (0, 0, 0.5). The least direct gap lies at the zone-boundary point k = (0, 0, 0.5). Here k is in the reciprocal axes of the conventional cell."], "on_the_method": {"known_error": "On compounds with a large volume per atom in our tests, it missed measured formation enthalpies by 0.06 eV per atom and volumes by 1.7% on average. Its competing phases and elements may have used any of our builds. Put on one zero, their energies agreed within 0.13 meV per atom in nine of ten, but about one magnetic run in fifty ended in another state."}}, "run_times": {"relaxation_and_ground_state": ["The learned potential PET-MAD, first guess at the structure, which DFT may not use (12 atoms): 13 s on 4 vCPUs (AMD EPYC).", "r²SCAN+rVV10 single point, 2 runs (12 atoms): 11 s (18 k-points) and 26 s (3×3×3 k-mesh, spin-polarised) on 4 vCPUs (Intel Xeon).", "r²SCAN+rVV10 relaxation, 2 runs (12 atoms): 20 s (3×3×3 k-mesh, 6 steps) and 20 s (100 k-points, 2 steps) on 16 vCPUs (Intel Xeon).", "r²SCAN+rVV10 single point with band energies, 2 runs (12 atoms, 3×3×3 k-mesh): 7 s (bands at 19 k-points) and 24 s (bands at 65 k-points) on 16 vCPUs (Intel Xeon).", "r²SCAN+rVV10+SOC single point with band energies, 2 runs (12 atoms, 18 k-points): 21 s (bands at 10 k-points) and 22 s (with a search for the band edges over many further k-points) on 16 vCPUs (Intel Xeon).", "Together these used 34 vCPU-minutes."]}}